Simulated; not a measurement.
{"material": "amorphous Hf₆₈Zr₁₇Al₁₀Si₅ oxynitride with 50% N", "nominal_atomic_percent": {"Al": 3.91, "Hf": 26.56, "N": 30.47, "O": 30.47, "Si": 1.95, "Zr": 6.64}, "how_its_cells_were_made": "The learned potential PET-MAD-S 1.6 cooled 6 melts of about 103 atoms (starting temperature 4200 to 4500 K) at 92 to 99 K/ps, with its pressure corrected to DFT's, to 45% of their starting temperature, and then to 300 K in a few ps. VASP, in r²SCAN+rVV10 without spin, then relaxed each glass's atoms and volume at 0 K. Springs kept the hot anions from pairing. So fast a quench leaves more disorder than a real glass has, and the composition may really crystallise or unmix.", "cell": "Number 2 of 6. One cell's values scatter about the glass's.", "atoms_in_the_cell": {"Al": 4, "Hf": 28, "N": 32, "O": 32, "Si": 2, "Zr": 7}, "structure": {"method": "A learned potential's quench, last relaxed in r²SCAN+rVV10 by our DFT code.", "cubic_cell_side_angstrom": 10.885, "positions_angstrom": {"Al": [[2.01, 10.44, 10.03], [6.0, 4.56, 10.78], [4.35, 10.0, 7.94], [5.58, 10.65, 5.25]], "Hf": [[10.05, 9.38, 8.5], [6.12, 2.28, 1.73], [2.54, 1.78, 7.08], [9.1, 3.36, 1.7], [3.85, 4.74, 6.82], [6.6, 10.31, 0.08], [9.0, 9.39, 5.29], [6.4, 8.55, 3.46], [10.12, 1.54, 6.93], [3.4, 7.43, 4.23], [8.87, 8.17, 0.62], [3.08, 7.4, 1.09], [2.22, 7.25, 9.02], [0.58, 5.36, 1.44], [9.24, 6.32, 7.99], [0.85, 7.42, 6.25], [6.17, 5.27, 2.81], [8.42, 0.23, 2.76], [2.88, 4.21, 3.58], [0.32, 1.51, 3.82], [3.48, 10.4, 2.33], [2.2, 10.22, 5.19], [1.3, 2.28, 0.79], [4.67, 1.77, 9.52], [9.51, 0.67, 10.73], [0.41, 4.5, 5.69], [6.81, 6.06, 5.86], [0.1, 3.89, 9.15]], "N": [[4.51, 9.6, 4.07], [6.53, 2.01, 8.91], [7.8, 2.2, 3.2], [10.64, 3.86, 0.32], [0.46, 5.81, 7.72], [4.93, 6.08, 0.43], [2.27, 3.8, 1.61], [7.24, 6.97, 1.98], [8.32, 10.27, 9.62], [9.19, 10.59, 7.06], [9.94, 10.86, 4.08], [1.91, 2.95, 9.82], [6.71, 8.11, 10.37], [1.91, 6.16, 10.78], [7.26, 10.22, 4.42], [2.38, 5.6, 5.44], [9.87, 9.93, 1.16], [4.82, 3.15, 0.11], [2.35, 8.64, 2.56], [3.38, 2.97, 5.53], [10.39, 7.19, 1.65], [9.69, 2.26, 8.86], [7.14, 4.08, 1.21], [4.93, 3.45, 3.29], [8.38, 4.82, 6.75], [10.44, 1.65, 1.86], [7.59, 5.02, 4.12], [5.25, 6.69, 4.05], [10.07, 4.66, 2.83], [2.05, 0.43, 3.42], [7.73, 1.16, 0.77], [1.04, 0.74, 6.1]], "O": [[3.96, 3.03, 8.11], [0.54, 8.93, 4.88], [7.66, 7.64, 4.96], [9.12, 4.88, 9.35], [3.71, 0.09, 6.41], [3.04, 0.31, 8.76], [8.01, 2.02, 6.78], [7.32, 9.52, 1.81], [1.1, 8.6, 8.03], [9.57, 7.73, 9.62], [2.45, 8.76, 10.5], [2.61, 6.11, 2.73], [1.19, 3.4, 4.18], [9.79, 8.05, 6.85], [5.07, 6.31, 6.84], [6.39, 4.99, 9.13], [5.79, 1.52, 5.12], [2.73, 8.29, 5.93], [3.43, 5.62, 8.66], [0.9, 3.14, 7.22], [7.32, 7.18, 7.65], [4.92, 8.46, 1.52], [0.32, 10.71, 9.57], [5.39, 10.61, 9.34], [4.06, 8.29, 8.48], [10.5, 6.25, 5.02], [9.31, 8.46, 3.46], [5.92, 10.06, 6.94], [2.37, 0.45, 0.62], [5.11, 0.47, 1.29], [9.95, 2.78, 5.26], [5.76, 3.99, 5.87]], "Si": [[4.94, 2.87, 4.93], [6.01, 7.37, 0.82]], "Zr": [[7.89, 3.12, 5.01], [0.17, 9.13, 2.68], [9.13, 6.39, 3.42], [7.88, 3.51, 8.37], [5.71, 6.97, 8.79], [3.15, 4.39, 10.48], [7.3, 0.32, 7.97]]}}, "density": {"method": "The volume that VASP's r²SCAN+rVV10 gave after the learned potential's quench.", "known_error": "It was 4% from the measured density (root mean square) in 45 oxide glasses and dense films.", "g_per_cm3": 8.7}, "thermal_conductivity": {"method": "Calculated by the harmonic theory of Allen and Feldman, in r²SCAN+rVV10 without spin, by our plane-wave PAW DFT code. That relaxed the cell's atoms again at its volume, to 0.003 eV/Å, and found its force constants by perturbation theory, at 500 eV and Γ. They were interpolated to 4×4×4 wavevectors, with the long-ranged forces of the Born charges. A mode's diffusivity sums its couplings to the others by the heat flux, and we gave that sum's delta function a Gaussian's standard deviation of 1.2 meV, which is four spacings of the lower half of the modes. The modes have Bose–Einstein statistics, and the structure is frozen at every temperature. Anharmonicity, the long free paths of sound waves, any electrons' heat and a film's interfaces are left out.", "known_error": "It usually reads low, and it failed its check on films. For about 55 bulk oxide glasses at room temperature, it gave a median 0.8 of the measured value, and 0.65 to 1.1 for eight in ten. About a quarter of those were measured as diffusivities, which we multiplied by our own heat capacities. For 19 oxide and nitride films the median was 0.8 too, but that range was 0.5 to 1.6, and it predicted the changes between one laboratory's films no better than assuming none. In–Zn and In–Ga–Zn oxides read 0.45 to 0.75, and no oxide of Hf or Zr could be checked. Other temperatures are nearly unchecked, and the cold values can be much lower still, as Si₃N₄'s was at 100 K.", "at_300_k_w_per_m_k": 0.826, "along_x_y_and_z_at_300_k_w_per_m_k": [0.78, 0.896, 0.802], "by_temperature_w_per_m_k": {"100 K": 0.392, "150 K": 0.544, "200 K": 0.666, "250 K": 0.758, "300 K": 0.826, "400 K": 0.913, "500 K": 0.961, "600 K": 0.991}}, "dielectric_response": {"method": "Perturbation theory in r²SCAN+rVV10 by our DFT code, on a shifted 2×2×2 mesh, with the ions' part from the harmonic modes at Γ. One soft mode can dominate that part in a cell.", "known_error": "These weren't themselves checked against measurements. In 356 oxide cells both constants were a median 2% above those of a method in VASP, whose static constant erred by about 25% against measured oxides. That one was 1.6 to 1.8 times too high for five of nine films with much La or Zr, and only 0.4 to 0.6 of the four highest measured constants, those of Nb₂O₅, SrTa₂O₆, LaLuO₃ and a bismuth borate.", "electronic_dielectric_constant": 5.96, "static_dielectric_constant": 24.6, "mean_born_charges_e": {"Al": 3.14, "Hf": 4.83, "N": -3.26, "O": -2.63, "Si": 2.97, "Zr": 4.97}}, "run_times": ["r²SCAN+rVV10 relaxation, perturbation theory with a field and Allen–Feldman sums in our DFT code (105 atoms): 946 s on 16 vCPUs (AMD EPYC)."]}